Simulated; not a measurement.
{"formula": "Gd2O3", "space_group": "R-3c", "property": "altermagnetism and spin splitting", "method": {"name": "r²SCAN", "program": "dft", "known_error": "Its classing of a given order agreed with a second analysis for all 137 antiferromagnets in our tests, so it is as sure as the calculated order and structure."}, "notes": ["The remaining notes are on the crystal's structure and ground state.", "The gap in r²SCAN is typically 20 to 30% too narrow, by our tests.", "r²SCAN can choose the wrong magnetic order, or give one to a crystal that really has none."], "caution": "The crystal's structure or ground state is in some doubt; see the notes after the results.", "values": {"is_altermagnet": false, "largest_spin_moment_within_a_sphere_μB": 6.85, "best_other_order_less_best_altermagnet_meV_per_magnetic_atom": -2.1}, "structure": {"cell": {"a": 5.899, "c": 15.235}, "sites": [["Gd", "12c", 0, 0, 0.1406], ["O", "18e", 0.2907, 0, 0.25]], "relaxed_in": "r²SCAN", "starting_structure": "a calculated one from the Alexandria database"}, "ground_state": {"method": "r²SCAN", "program": "dft", "energy_above_hull_meV_per_atom": 49, "magnetic_order": "antiferromagnetic"}, "notes_on_the_results": {"notes": ["In the calculated order, spins are opposed in all of the Gd–Gd pairs at 3.33 Å and in all at 3.50 Å. The real crystal's pattern can be another.", "It isn't an altermagnet, since an inversion takes one spin's atoms to the other's, which makes the two spins' bands the same at every k-point. Of the orders that were searched, the best altermagnet lies 2.1 meV per Gd higher. That compares the best order of each sort on the structure and k-points of the search's rougher runs, and so leaves out what each gains by relaxing.", "The remaining notes are on the crystal's structure and ground state.", "The crystal lies 49 meV per atom above another structure of this formula, a measured one (COD 4004084) in space group Ia-3."]}}